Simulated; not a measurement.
{"formula": "C18H18Br2N2", "space_group": "P2_1/c", "property": "point defect", "of": {"defect": "C vacancy", "site_is_one_of": [["C", "4e", 0.0049, 0.1863, 0.4483], ["C", "4e", 0.0099, 0.0305, 0.2155], ["C", "4e", 0.0559, 0.6169, 0.1899], ["C", "4e", 0.1301, 0.1745, 0.4892], ["C", "4e", 0.1346, 0.0169, 0.2541], ["C", "4e", 0.1866, 0.638, 0.2363], ["C", "4e", 0.193, 0.0906, 0.3905], ["C", "4e", 0.3699, 0.6312, 0.4157], ["C", "4e", 0.433, 0.0105, 0.9675]]}, "method": {"name": "HSE06 supercell at one k-point, with the atoms held where r²SCAN+rVV10 left them after a search in PBEsol, and corrected for its size", "program": "VASP 6.6.1, with our DFT code for the band gap and the permittivities, and pydefect 0.10.1 for the correction"}, "notes": ["Only the nearest neighbours are listed, so longer bonds may be left out.", "The remaining notes are on the crystal's structure and ground state.", "In a crystal of molecules, the gap in r²SCAN+rVV10 was typically 35 to 45% narrower than by G₀W₀ in our tests."], "caution": "Some of these results are doubtful; see the notes after them.", "structure": {"cell": {"a": 11.136, "b": 9.302, "c": 8.221, "beta": 98.41}, "sites": [["C", "4e", 0.0049, 0.1863, 0.4483], ["C", "4e", 0.0099, 0.0305, 0.2155], ["C", "4e", 0.0559, 0.6169, 0.1899], ["C", "4e", 0.1301, 0.1745, 0.4892], ["C", "4e", 0.1346, 0.0169, 0.2541], ["C", "4e", 0.1866, 0.638, 0.2363], ["C", "4e", 0.193, 0.0906, 0.3905], ["C", "4e", 0.3699, 0.6312, 0.4157], ["C", "4e", 0.433, 0.0105, 0.9675], ["H", "4e", 0.039, 0.0264, 0.8885], ["H", "4e", 0.0463, 0.7514, 0.9766], ["H", "4e", 0.1853, 0.5474, 0.6776], ["H", "4e", 0.1775, 0.2293, 0.596], ["H", "4e", 0.2353, 0.6827, 0.1406], ["H", "4e", 0.3879, 0.7073, 0.5184], ["H", "4e", 0.3868, 0.0607, 0.0617], ["H", "4e", 0.4076, 0.6782, 0.311], ["H", "4e", 0.4224, 0.0838, 0.862], ["N", "4e", 0.2401, 0.6097, 0.3803], ["Br", "4e", 0.3646, 0.0757, 0.4434]], "relaxed_in": "r²SCAN+rVV10", "starting_structure": "a measured one from the Crystallography Open Database"}, "values": {"host_band_gap_eV": 4.16, "stable_charges": [0, -1, -2], "transition_levels": [{"charges": "0/-1", "above_valence_band_eV": 3.2, "below_conduction_band_eV": 0.95}, {"charges": "-1/-2", "above_valence_band_eV": 3.87, "below_conduction_band_eV": 0.29}]}, "ground_state": {"method": "r²SCAN+rVV10", "program": "our DFT code", "energy_above_hull_meV_per_atom": 255, "magnetic_order": "none"}, "notes_on_the_results": {"notes": ["Charges from +2 to −2 were calculated, in a supercell of 160 atoms whose images lie 12.4 Å apart. There, at one mean-value k-point, away from Γ, VASP relaxed 20 defect structures with PBEsol, and then, with r²SCAN+rVV10, the best at each charge that the defect held. A relaxation stops, often at its first step in the second functional, once it is predicted to gain under 4 meV more in the first or 8 meV in the second, and that gain is counted. One that runs out of steps may have up to 50 meV left. The size correction (after Kumagai and Oba) uses a static permittivity taken as 2.7 to 4.0 by axis. In our DFT code's perturbation theory with r²SCAN a polar vibration is too near zero in frequency to fix the permittivity, and that vibration is taken as real and very soft. Of the nine sites that C has, only three were calculated.", "VASP then ran HSE06 on four of the defect's structures and on the perfect cell, with the atoms held. Those are the states that were stable in r²SCAN or might become so, and the hybrid hasn't tested any other charge. The valence-band top is the perfect cell's highest level, moved by r²SCAN's step from its k-point to the true top, and the gap of 4.2 eV is HSE06's by our DFT code.", "As the Fermi level rises through the gap, the defect's charge goes from 0 to −1, then −2. (0/−1) lies 3.20 eV above the valence-band top and 0.95 eV below the conduction-band bottom. (−1/−2) lies 3.87 eV above the valence-band top and 0.29 eV below the conduction-band bottom. No positive state was found to be stable in the gap (though the crossing (+1/0) lies only 0.32 eV inside the valence band).", "Counting from the valence-band top, the study from r²SCAN+rVV10's energies, in the same gap, has (0/−1) at 2.99 eV; (−1/−2) at 3.76 eV.", "At a charge of 0, one H atom nearby moves 2.1 Å, and then has 1 C at 1.10 Å, and 3 atoms have between them formed 1 C–C bond of 1.50 Å and 1 Br–C bond of 1.98 Å. At a charge of −1, with one unpaired electron and 67% of the atoms' spin on two C and one N, its 2 nearest C (at first 1.39 Å away) move about 0.3 Å inwards, and two C have formed a bond of 1.47 Å. At a charge of −2, its 2 nearest C (at first 1.39 Å away) move about 0.1 Å inwards, and two C have formed a bond of 1.42 Å.", "At a charge of +1, HSE06 leaves a force of 1.3 eV/Å, net of any in the perfect cell, on an atom of a localised state that misses being stable by 0.32 eV, so that state might gain up to some tenths of an eV by relaxing.", "At a charge of −2 at least one starting structure didn't settle, or rearranged the whole cell, and is left out. It didn't settle on every site, so a lower one may have been missed. That near the conduction-band bottom, and at so high a charge, (−1/−2) may not lie in the gap at all, given the error of the correction for the cell's size.", "HSE06 often makes so wide a gap too narrow, by a few tenths of an eV or, in the widest, by over 2 eV, so levels may lie further from one edge or both than is given, and one just inside the true gap may be missed."], "on_the_method": {"known_error": "This sort of defect wasn't checked systematically, but donors' levels deeper than 0.1 eV were 0.3 eV from measured ones on average, and anion vacancies' 0.5 eV."}}, "run_times": {"this_property": ["Our DFT code, r²SCAN single point, 2 runs (80 atoms): 9 s (12 k-points) and 15 s (54 k-points) on 16 vCPUs.", "Our DFT code, r²SCAN single point with band energies, 3 runs (80 atoms): from 21 s (12 k-points, bands at 20 k-points) to 30 s (12 k-points, bands at 51 k-points) on 16 vCPUs (Intel Xeon), summing to 74 s.", "Our DFT code, HSE06 single point with band energies (80 atoms, 8 k-points, bands at 1 k-point): 1.9 min on 32 vCPUs (Intel Xeon).", "Our DFT code, r²SCAN DFPT Γ-point phonons, permittivity and Born charges with their ground state (80 atoms, 12 k-points, further k-points of its own for the field's response): 5.4 min on 16 vCPUs (Intel Xeon).", "pydefect, finite-size charge corrections, 25 runs: 1 to 4 s each on 4 vCPUs, summing to 63 s.", "Its runs, timed or not, include those on the perfect crystal, and the semilocal search for the defect's structures."]}}